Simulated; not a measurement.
{"formula": "BaCdS2", "space_group": "Pnma", "property": "electric field gradients and quadrupole couplings", "method": {"name": "r²SCAN+rVV10", "program": "dft", "known_error": "In our tests on 74 crystals, 83 quadrupole couplings of various elements lay typically 10% from the measured ones, and within 25% four times in five, though small ones can be far off."}, "notes": ["The gradients are for atoms at rest. Vzz is the tensor's principal value of largest size. A coupling is the size of eQVzz/h, for the isotope's tabulated quadrupole moment Q (Stone, IAEA, INDC(NDS)-0833, 2021). A site's number counts its element's sites in the structure's order.", "The remaining notes are on the crystal's structure and ground state.", "The gap in r²SCAN+rVV10 is typically 20 to 30% too narrow, by our tests."], "caution": "Some of these results are doubtful; see the notes after them.", "values": {"sites": {"Ba": {"Vzz_1e21_V_per_m2": 4.13, "asymmetry": 0.55, "isotope": "137Ba", "quadrupole_coupling_size_MHz": 23.6, "highest_NQR_line_MHz": 12.4}, "Cd": {"Vzz_1e21_V_per_m2": 11.9, "asymmetry": 0.47}, "S1": {"Vzz_1e21_V_per_m2": 9.42, "asymmetry": 0.14, "Vzz_axis": "towards a neighbouring Cd", "isotope": "33S", "quadrupole_coupling_size_MHz": 15.8, "highest_NQR_line_MHz": 7.93}, "S2": {"Vzz_1e21_V_per_m2": -5.46, "asymmetry": 0.96, "Vzz_axis": "at 87° to its shortest bond (to Cd)", "isotope": "33S", "quadrupole_coupling_size_MHz": 9.17, "highest_NQR_line_MHz": 5.24}}}, "structure": {"cell": {"a": 7.244, "b": 4.19, "c": 13.868}, "sites": [["Ba", "4c", 0.1297, 0.25, 0.1419], ["Cd", "4c", 0.3864, 0.25, 0.8915], ["S", "4c", 0.1113, 0.25, 0.7453], ["S", "4c", 0.2327, 0.25, 0.4762]], "relaxed_in": "r²SCAN+rVV10", "starting_structure": "a measured one from the Crystallography Open Database"}, "ground_state": {"method": "r²SCAN+rVV10", "program": "dft", "energy_above_hull_meV_per_atom": 12, "magnetic_order": "none"}, "notes_on_the_results": {"notes": ["By Löwdin's projections, S1's p orbital along the axis of Vzz holds 1.61 electrons, and the two across it 1.68 each on average; S2's p orbital along the axis of Vzz holds 1.75 electrons, and the two across it 1.66 each on average. These counts move charge from anions to cations, so they compare only between sites with like neighbours, and to about 0.03 electron. In our tests an imbalance of under 0.2 electron followed the gradient poorly.", "Where the asymmetry is near 1, Vzz's sign and axis say little.", "The remaining notes are on the crystal's structure and ground state.", "Learned potentials relaxed some other structures of this formula and put them higher, and DFT didn't calculate them, so one may still be lower."]}, "run_times": {"this_property": ["r²SCAN+rVV10 single point with electric field gradients (16 atoms, 135 k-points): 10 s on 16 vCPUs (AMD EPYC).", "r²SCAN+rVV10 single point (16 atoms, 135 k-points): 13 s on 16 vCPUs (AMD EPYC).", "Together these used 6.1 vCPU-minutes."]}}